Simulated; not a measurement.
{"formula": "Ag2Cr2SnS6", "space_group": "C2/m", "property": "effective masses", "method": {"name": "r²SCAN without spin–orbit coupling or phonons, as the bare bands' conductivity masses, averaged over each edge's carriers at 300 K", "program": "The DFT code and BoltzTraP2 26.3.1"}, "notes": ["A carrier's mass is the harmonic mean over directions.", "The distance to the next band is the least at one k-point, among the states within 0.1 eV of the edge.", "The masses are averaged over magnetic domains.", "Spin–orbit coupling on its heavy atoms can change the masses markedly.", "The moments are held in their order, which a real crystal may have lost at 300 K. Another order, even of nearly the same energy, can halve or double a heavy mass.", "The remaining notes are on the crystal's structure and ground state.", "r²SCAN can choose the wrong magnetic order, or give one to a crystal that really has none."], "caution": "Some of these results are doubtful; see the notes after them.", "structure": {"cell": {"a": 6.195, "b": 10.811, "c": 7.667, "beta": 106.62}, "sites": [["Ag", "4g", 0, 0.177, 0], ["Cr", "4h", 0, 0.3392, 0.5], ["Sn", "2c", 0, 0, 0.5], ["S", "4i", 0.4112, 0, 0.6828], ["S", "8j", 0.1118, 0.1767, 0.3201]], "relaxed_in": "r²SCAN", "starting_structure": "a calculated one from the Alexandria database"}, "values": {"electron_mass_mₑ": 3.1, "electron_masses_by_direction_mₑ": {"at 15° from c": 2.6, "along b": 2.6, "at 15° from the normal to the bc plane": 4.7}, "electron_density_of_states_mass_mₑ": 4.8, "effective_density_of_conduction_states_at_300_K_per_cm3": 2.6e+20, "distance_to_the_next_conduction_band_of_its_spin_eV": 0.02, "hole_mass_mₑ": 1.5, "hole_masses_by_direction_mₑ": {"along b": 1.1, "at 8° from a": 1.6, "at 8° from the normal to the ab plane": 2.3}, "hole_density_of_states_mass_mₑ": 1.8, "effective_density_of_valence_states_at_300_K_per_cm3": 6.2e+19, "distance_to_the_next_valence_band_of_its_spin_eV": 0.0}, "ground_state": {"method": "r²SCAN", "program": "dft", "energy_above_hull_meV_per_atom": 41, "magnetic_order": "antiferromagnetic"}, "notes_on_the_results": {"notes": ["The magnetic cell is twice as large as the crystal's primitive cell. That folds the bands, so the next band can be the same one, brought from another wavevector.", "The remaining notes are on the crystal's structure and ground state.", "In its magnetic order, a distortion strains the crystal by up to 1.9% and shifts atoms by up to 0.05 Å, which is averaged out in the structure that is given.", "Without a U, the gap in r²SCAN of a compound with moments on an open d shell can be several times too narrow."], "on_the_method": {"known_error": "We have no test on magnets or on bands as narrow as its electrons', whose masses depend strongly on the functional, and whose real carriers often hop as small polarons."}}, "run_times": {"this_property": ["r²SCAN single point with band energies, 6 runs (22 atoms, 90 k-points, spin-polarised): from 25 s (bands at 1 k-point) to 1.8 min (bands at 320 k-points) on 16 vCPUs (AMD EPYC), summing to 7.7 min.", "BoltzTraP2, band interpolation and Boltzmann transport (22 atoms, 20 bands, 571 irreducible k-points): 12 s on 4 vCPUs (Intel Xeon).", "Together these used 2.1 vCPU-hours."]}}